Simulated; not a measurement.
{"formula": "CaAg2SiSe4", "space_group": "I222", "property": "point defect", "of": {"defect": "Sr on Ag's site"}, "method": {"name": "HSE06 supercell at one k-point, with the atoms held where r²SCAN+rVV10 left them after a search in PBEsol, and corrected for its size", "program": "VASP 6.6.1, with our DFT code for the band gap and the permittivities, and pydefect 0.10.1 for the correction"}, "notes": ["Charges from +1 to −1 were calculated, in a supercell of 48 atoms whose images lie 10.4 Å apart. There, at one mean-value k-point, away from Γ, VASP relaxed eleven defect structures with PBEsol, and then, with r²SCAN+rVV10, the best at each charge that the defect held. A relaxation stops, often at its first step in the second functional, once it is predicted to gain under 4 meV more in the first or 8 meV in the second, and that gain is counted. One that runs out of steps may have up to 50 meV left. The size correction (after Kumagai and Oba) uses a static permittivity of 11.0 to 18.7 by axis.", "Only the nearest neighbours are listed, so longer bonds may be left out.", "A shallow level's depth isn't the hybrid's own, since the model takes its mass and permittivity from the study in r²SCAN.", "The remaining notes are on the crystal's structure and ground state.", "r²SCAN+rVV10 puts Cu's and Ag's filled d levels too high, so such a compound's gap is typically 0.6 to 1.1 eV too narrow, and can close."], "values": {"host_band_gap_eV": 0.8, "stable_charges": [1, 0], "further_charges_may_be_stable": true, "transition_levels": [{"charges": "+1/0", "above_valence_band_eV": 0.79, "below_conduction_band_eV": 0.01, "kind": "shallow donor"}]}, "structure": {"cell": {"a": 7.099, "b": 7.331, "c": 7.322}, "sites": [["Ag", "4g", 0, 0.2983, 0], ["Ca", "2b", 0.5, 0, 0], ["Si", "2c", 0, 0, 0.5], ["Se", "8k", 0.1851, 0.1773, 0.318]], "relaxed_in": "r²SCAN+rVV10", "starting_structure": "a calculated one, made by putting other elements into a structure from the Materials Project or the Crystallography Open Database and relaxing it with the learned potential PET-OMat"}, "ground_state": {"method": "r²SCAN+rVV10", "program": "our DFT code", "energy_above_hull_meV_per_atom": 42, "magnetic_order": "none"}, "notes_on_the_results": {"notes": ["VASP then ran HSE06 on three of the defect's structures and on the perfect cell, with the atoms held. Those are the states that were stable in r²SCAN or might become so, and the hybrid hasn't tested any other charge. The valence-band top is the perfect cell's highest level, moved by r²SCAN's step from its k-point to the true top, and the gap of 0.8 eV is HSE06's by our DFT code.", "As the Fermi level rises through the gap, the defect's charge goes from +1 to 0. (+1/0) is shallow: no deeper state of its electron was found, and a hydrogen-like model with a calculated band mass of 0.22 free-electron masses binds it by roughly 0.014 eV. No negative state was found to be stable in the gap (though the crossing (+1/−1) lies only 0.25 eV inside the conduction band).", "Counting from the valence-band top, the study from r²SCAN+rVV10's energies, in the same gap, has (+1/0) shallow, about 0.014 eV from the conduction-band bottom by a hydrogen-like model.", "At a charge of +1, it has 7 Se at 2.97 to 3.57 Å and 1 Ag at 3.38 Å, where Ag had 4 Se at 2.61 to 2.82 Å and 1 Ag at 2.96 Å, and lies 1.1 Å off the site, and one Ag atom has moved 1.5 Å away from the defect's site.", "At a charge of +1 and −1 at least one starting structure didn't settle, or rearranged the whole cell, and is left out. At a charge of −1 the extra electrons spread widely from each of the search's usual starting structures that settled in PBEsol, whose conduction band lies too low. So four distorted starting structures were relaxed again at a k-point where that band lies 0.35 eV higher. The lowest structure that kept those electrons localised is the best at that charge back at the usual k-point, but its distortion reaches too far for this cell. A DX centre isn't ruled out."], "on_the_method": {"known_error": "Twenty donors' levels were 0.13 eV from measured ones on average, but the eight deeper than 0.1 eV were 0.3 off and the worst 1.2."}}, "run_times": {"this_property": ["Our DFT code, r²SCAN single point, 2 runs (8 atoms): 9 s (4×4×4 k-mesh) and 13 s (192 k-points) on 4 vCPUs (AMD EPYC).", "Our DFT code, r²SCAN single point with band energies, 2 runs (8 atoms, 108 k-points): 13 s (bands at 8 k-points) and 32 s (bands at 102 k-points) on 4 vCPUs (AMD EPYC).", "Our DFT code, HSE06 single point, 2 runs (8 atoms, 96 k-points): 8.1 to 8.9 min each on 16 vCPUs.", "Our DFT code, r²SCAN single point with band energies (8 atoms, 108 k-points, bands at 4 k-points): 13 s on 4 vCPUs (AMD EPYC).", "Our DFT code, r²SCAN DFPT Γ-point phonons, permittivity and Born charges with their ground state (8 atoms, 108 k-points, 500-point k-mesh for the density and further k-points of its own for the field's response): 3.3 min on 4 vCPUs (AMD EPYC 9R45).", "pydefect, finite-size charge corrections, 13 runs: 2 to 3 s each on 4 vCPUs, summing to 27 s.", "Its runs, timed or not, include those on the perfect crystal, and the semilocal search for the defect's structures."]}}